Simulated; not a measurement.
{"formula": "CoPd8", "space_group": "I4/mmm", "property": "phonon-limited electrical resistivity", "method": {"name": "Harmonic phonons and their coupling to each spin's electrons by linear response in PBEsol, without spin–orbit coupling, and then the Boltzmann equation with the spins held in the ground state's order, whose result our own script scales to the converged plasma energies", "program": "dft", "known_error": "It leaves out magnons and disorder of the spins, and in our tests it gave 0.24 to 0.79 times the measured resistivities of seven magnets that are ordered at 300 K, and Fe's current a polarisation of 21%, against 77% measured in a film (arXiv:2412.20531)."}, "notes": ["Its metals are perfectly ordered here, and a real alloy of them may not be. The resistivity is the ordered model's. Scattering by disorder is left out, and can far outweigh the phonons', so the disordered alloy's may be many times higher.", "The mesh of phonons stands for a supercell 11 Å wide.", "The resistivity that is given without an axis is the inverse of the conductivity's mean over directions, any mean free path is a mean too, and each plasma energy a root mean square.", "The current is shared between the spins by Ziman's formula, as if only phonons scattered, and no collision flipped a spin.", "Magnons and disorder of the spins are left out. They add to the resistivity and mix the two spins' currents, the more so the nearer the ordering temperature is, which isn't calculated here.", "A magnet's phonons are interpolated plainly, with no correction from the mesh for the Fermi surface, which can put λ a fifth or more off.", "These numbers are for spins that are held in order, which can itself make directions differ. If the real crystal orders only below 300 K, or not at all, then at 300 K its current isn't polarised, and any disordered moments may scatter more than the phonons do.", "It's in PBEsol since we don't run r²SCAN's linear response on magnets.", "The remaining notes are on the crystal's structure and ground state.", "r²SCAN can give a metal moments that are too large, or that the real one lacks, and can choose the wrong order."], "caution": "Some of these results are doubtful; see the notes after them.", "values": {"resistivity_300K_microohm_cm": 5.5, "resistivity_by_axis_300K_microohm_cm": {"a": 5.7, "c": 5.0}, "current_weighted_mean_free_path_300K_nm": 34, "currents_spin_polarisation_towards_the_majority_percent": 79, "carriers_by_spin": {"majority": {"plasma_energy_eV": 4.7, "states_at_fermi_level_per_eV_per_atom": 0.32, "electron_phonon_coupling_lambda": 0.12, "transport_electron_phonon_coupling": 0.12}, "minority": {"plasma_energy_eV": 3.1, "states_at_fermi_level_per_eV_per_atom": 1.24, "electron_phonon_coupling_lambda": 0.42, "transport_electron_phonon_coupling": 0.45}}}, "structure": {"cell": {"a": 8.248, "c": 3.873}, "sites": [["Co", "2a", 0, 0, 0], ["Pd", "8h", 0.3368, 0.3368, 0], ["Pd", "8i", 0.3296, 0, 0]], "relaxed_in": "r²SCAN", "starting_structure": "a calculated one from the Open Quantum Materials Database"}, "ground_state": {"method": "r²SCAN", "program": "dft", "energy_above_hull_meV_per_atom": 0, "magnetic_order": "ferromagnetic"}, "notes_on_the_results": {"notes": ["The values aren't for the structure given, but for the one to which it relaxes again in PBEsol, where its volume is 2.9% smaller. The moments within its atoms' spheres are 6% below the ground state's, and its net moment is 4.50 μB per formula unit, against the ground state's 4.72.", "Any mean free path isn't scaled to the converged plasma energies, and its convergence wasn't checked. With an eighth of the points on the mesh for the Fermi surface, the resistivity differs by up to 6%. For any spin that carries much of the current, the full mesh's density of states is within 3% of the converged one. The phonons' own mesh wasn't refined. The phonons were calculated directly at none of the wavevectors that would double the primitive cell, so an instability there could be missed."]}, "run_times": {"this_property": ["PBEsol single point, 2 runs (9 atoms, spin-polarised): 8 s (81 k-points) and 28 s (648 k-points) on 4 vCPUs (AMD EPYC).", "PBEsol relaxation (9 atoms, 320 k-points, spin-polarised, 5 steps): 10 s on 16 vCPUs (AMD EPYC).", "PBEsol DFPT electron–phonon coupling with its ground state and Boltzmann resistivity (9 atoms, 9×9×9 k-mesh, 3×3×3 q-mesh, 22×22×22 fine k- and q-mesh, spin-polarised): 3.5 h on 60 vCPUs (Intel Xeon).", "Together these used 211 vCPU-hours."]}}